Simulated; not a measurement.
{"formula": "Ba3InS4Cl", "space_group": "I4/mcm", "property": "relaxed structure and ground state", "method": {"name": "r²SCAN", "program": "VASP 6.6.1", "in_general": "The crystal is relaxed with density functional theory in VASP, a plane-wave PAW code, using r²SCAN, a meta-GGA functional, with spin. DFT starts from a learned potential's guess (PET-MAD or PET-OMat) where that lies near the starting structure, and from the starting structure too where the guess goes far. A few collinear magnetic orders are tried wherever a moment survives, and the relaxation keeps the starting symmetry unless such an order lowers it. All this is at 0 K, for perfectly ordered crystals, without zero-point energy, spin–orbit coupling, a Hubbard U or long-range dispersion forces. VASP gives the energies, forces and stresses, and our own optimiser moves the atoms and the cell, with the stress corrected for the finite cutoff."}, "structure": {"cell": {"a": 8.407, "c": 14.495}, "sites": [["Ba", "4a", 0, 0, 0.25], ["Ba", "8h", 0.1544, 0.6544, 0], ["In", "4b", 0, 0.5, 0.25], ["S", "16l", 0.1582, 0.6582, 0.3576], ["Cl", "4c", 0, 0, 0]], "relaxed_in": "r²SCAN", "starting_structure": "a measured one from the Crystallography Open Database", "before_relaxation": {"space_group": "I4/mcm", "cell": {"a": 8.361, "c": 14.381}, "sites": [["Ba", "4a", 0, 0, 0.25], ["Ba", "8h", 0.1543, 0.6543, 0], ["In", "4b", 0, 0.5, 0.25], ["S", "16l", 0.1579, 0.6579, 0.3578], ["Cl", "4c", 0, 0, 0]]}}, "values": {"volume_Å3_per_atom": 28.46, "density_g_per_cm3": 4.48, "formation_energy_eV_per_atom": -2.108, "cohesive_energy_eV_per_atom": 4.5, "band_gap_eV": 3.31, "least_direct_gap_eV": 3.39, "magnetic_order": "none"}, "measured": ["Measured at an unlisted temperature: a = 8.361 Å and c = 14.381 Å (Pan et al., Journal of Solid State Chemistry, 2014; COD 1562238). The relaxed volume is 1.9% larger. In the measured cell, the relaxed fractional coordinates put every atom within 0.01 Å of its measured place."], "notes_on_the_results": {"notes": ["Relaxed Ba₃InS₄Cl: space group I4/mcm, 18 atoms in the primitive cell, 28.46 Å³ per atom, 4.48 g/cm³", "Neighbours: Ba1 has 8 S at 3.53 Å and 2 Cl at 3.62 Å. Ba2 has 6 S (2 at 3.04 and 4 at 3.34 Å) and 2 Cl at 3.18 Å. In has 4 S at 2.44 Å [InS₄ tetrahedron, angles 101 to 114°]. S has 1 In at 2.44 Å and 5 Ba (1 at 3.04, 2 at 3.34 and 2 at 3.53 Å). Cl has 6 Ba (4 at 3.18 and 2 at 3.62 Å). The shortest Ba–Ba distance is 3.67 Å.", "Formation energy: −2.108 eV per atom, from bcc Ba (space group Im-3m), tetragonal In (space group I4/mmm), orthorhombic S₈ (space group Fddd) and Cl₂ molecules.", "Magnetism: no moments survive from a start with parallel spins.", "Band gap (r²SCAN): 3.31 eV, indirect, from Γ to the zone-boundary point k = (0, 0, 1). The least direct gap is 3.39 eV, at the zone-boundary point k = (0, 0, 1). Here k is in the reciprocal axes of the conventional cell."]}, "run_times": {"this_calculation": ["VASP, r²SCAN single point, 2 runs (18 atoms): 4.3 min (36 k-points) and 5.0 min (16 k-points, spin-polarised, light settings) on 4 vCPUs (AMD EPYC).", "The learned potential PET-OMat, finite-difference Hessian to precondition DFT's relaxation (18 atoms): 15 s on 4 vCPUs (AMD EPYC).", "VASP, r²SCAN relaxation (18 atoms, 16 k-points, 3 steps): 2.9 min on 16 vCPUs (Intel Xeon).", "VASP, r²SCAN single point with band energies (18 atoms, 16 k-points, bands at 69 k-points): 10 min on 16 vCPUs (AMD EPYC).", "Together these used 4.2 vCPU-hours."]}}